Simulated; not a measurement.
{"formula": "Ca6N3HBr2", "space_group": "P-3m1", "property": "Bader charges", "method": {"name": "r²SCAN, with Bader's analysis of the density", "program": "our DFT code", "known_error": "In our tests on over 100 crystals, our DFT code's and VASP's mean charges of an element differed by 0.01 e in the median, and by about 0.3 e at most, in perchlorates, where our DFT code's match a calculation with all the electrons."}, "notes": ["A Bader charge is not an oxidation state: in a salt it's usually smaller, and in an alloy it also counts how the atoms share the space.", "Our own script averages the atoms' charges, and gives any maximum of the density on a bond between two like atoms of a non-metal or metalloid to those atoms.", "The remaining notes are on the crystal's structure and ground state.", "The gap in r²SCAN is typically 20 to 30% too narrow, by our tests."], "values": {"mean_charges_e": {"Ca": 1.43, "N": -2.03, "H": -0.82, "Br": -0.84}, "mean_basin_volumes_Å3": {"Ca": 13.5, "N": 21.3, "H": 16.5, "Br": 32.4}}, "structure": {"cell": {"a": 3.659, "c": 19.532}, "sites": [["Ca", "2c", 0, 0, 0.2908], ["Ca", "2d", "1/3", "2/3", 0.0625], ["Ca", "2d", "1/3", "2/3", 0.5843], ["N", "1a", 0, 0, 0], ["N", "2d", "1/3", "2/3", 0.3531], ["H", "1b", 0, 0, 0.5], ["Br", "2d", "1/3", "2/3", 0.8234]], "relaxed_in": "r²SCAN", "starting_structure": "a calculated one, made by putting other elements into a structure from the Materials Project or the Crystallography Open Database and relaxing it with the learned potential PET-OMat"}, "ground_state": {"method": "r²SCAN", "program": "our DFT code", "energy_above_hull_meV_per_atom": 6, "magnetic_order": "none"}, "run_times": {"this_property": ["Our DFT code, r²SCAN single point with Bader charges (12 atoms, 200 k-points): 16 s on 4 vCPUs (Intel Xeon)."]}}